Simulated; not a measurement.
{"formula": "ZnP2", "space_group": "P2_1/c", "property": "barrier to an ion's migration", "of": {"ion": "Zn", "charge": 2, "mechanism": "vacancy", "path": "the easiest"}, "method": {"name": "HSE06 in a supercell, on paths from nudged elastic bands in the learned potential PET-MAD", "program": "The DFT code, with UPET 0.3.1 and ASE 3.30 for the paths", "known_error": "In our tests on 21 barriers of charged defects in insulators, nearly all of them vacancies, HSE06 missed the measured one by 0.16 eV on average and was too low in 17, where r²SCAN missed by 0.13 eV."}, "notes": ["The barrier is the least energy, above the lowest form of one isolated vacancy, at which the hops that were found join into an endless path. The energy to make the vacancy, its binding to other defects, and zero-point motion are left out.", "The supercell has 48 atoms and repeats every 10.3 Å, with the crystal's lattice held. The vacancy is made by removing Zn²⁺, against a uniform background charge, so no polaron goes with it. The lattice is r²SCAN's, and HSE06's own could give another barrier. The potential has no notion of charge, so its own energies may be those of another charge.", "The potential's own figures and the size corrections come from structures that the learned potential PET-MAD relaxed and DFT didn't. The potential was trained on r²SCAN, and has no notion of charge.", "Each energy has its own size correction, for the strain between the defect and its periodic copies, which the potential finds in a cell of 288 atoms. By a sum over point charges, the charge's interaction with its copies makes the barrier too high by about 0.8 eV divided by the static permittivity, which wasn't calculated.", "HSE06 samples the supercell's whole zone with a mesh of 9 k-points.", "An element's sites are numbered in the order in which the structure lists them.", "The search follows a limited number of forms and hops, and can miss a lower path.", "Fixed settings of the search for hops, unless a run says otherwise: BFGS relaxes the defect's forms to 0.015 eV/Å or for 150 steps, whichever comes first. Each hop is first relaxed halfway along, in up to 5 of the roomiest ways past the atoms in between. Only hops that may bear on a barrier, and a few more, get a band, by one of those ways. Another way gets one only if its middle lies below that band's top, so a lower way can be missed. A band starts with 5 to 9 images between its ends, and has springs of 1 eV/Å² and the improved tangent. FIRE moves it to 0.3 eV/Å or for 25 steps, and then, with its top image climbing and looser limits for the others, to 0.04 eV/Å or for 80 steps. A band that passes a resting place is split there. A top image that hasn't settled is then moved on its own, by BFGS. A hop is given up if its ends relax to other places, if over 0.12 eV/Å is left on its top image, or if an atom jumps over 2.2 Å between images. In a larger cell BFGS relaxes each form and saddle to 0.01 eV/Å or for 110 steps, with a saddle kept from moving along its band. Any band still running 120 minutes into the search is stopped, and so is any relaxation at 180 minutes.", "Fixed settings of DFT's correction of a hop: it takes up to 10 quasi-Newton steps, which start from the potential's force constants and move no atom over 0.2 Å. They end once the next is predicted to change the energy by under 0.02 eV, or 0.06 after the last that is allowed, and that change is added. A saddle whose first forces reach 0.15 eV/Å (rms) is also tested by a step off it, if any step is left. HSE06 takes its own such steps after the semilocal functional's, from that one's geometry and force constants wherever it has settled the cell."], "structure": {"cell": {"a": 8.811, "b": 7.264, "c": 7.533, "beta": 102.34}, "sites": [["Zn", "4e", 0.082, 0.2471, 0.3945], ["Zn", "4e", 0.3923, 0.5962, 0.2243], ["P", "4e", 0.0766, 0.744, 0.8948], ["P", "4e", 0.2351, 0.5191, 0.44], ["P", "4e", 0.242, 0.5157, 0.9282], ["P", "4e", 0.3756, 0.573, 0.7165]], "relaxed_in": "r²SCAN", "starting_structure": "a calculated one from the Materials Project"}, "values": {"barrier_eV": 1.58, "path_crosses_the_crystal": "along b", "hops_calculated_in_DFT": [{"between": "Zn2 and Zn2", "length_Å": 4.08, "saddle_above_the_lowest_form_eV": 1.58}, {"between": "Zn1 and Zn1", "length_Å": 3.77, "direction": "along c", "saddle_above_the_lowest_form_eV": 1.59}], "neighbours_of_the_moving_ion": {"at_the_limiting_saddle": "2 P at 2.29 to 2.46 Å", "nearest_other_atom_there": "P at 2.86 Å", "nearest_P_there_had_they_not_moved": "1.90 to 2.72 Å", "nearest_P_when_it_is_on_its_lattice_site": "4 at 2.35 to 2.42 Å"}, "size_correction_in_the_barrier_eV": -0.04, "by_the_learned_potential_alone": {"barrier_eV": 1.44, "energies_along_the_limiting_hop_without_size_correction_eV": [0.15, 0.42, 0.97, 1.38, 1.48, 1.35, 1.04, 0.57, 0.15], "limiting_hop_bows_by_Å": 0.7}}, "ground_state": {"method": "r²SCAN", "program": "dft", "energy_above_hull_meV_per_atom": 0, "magnetic_order": "none"}, "notes_on_the_results": {"notes": ["As the potential relaxes it, without DFT, the vacancy is lowest at Zn1. It is 0.16 eV higher at Zn2.", "For comparison, r²SCAN by the DFT code puts the limiting saddle 1.53 eV above the same form of the vacancy, with the same correction for the cell's size, where HSE06 has 1.58.", "On the vacancy as r²SCAN had relaxed it, HSE06 found forces of 0.21 eV/Å (rms), and took 1 step, which moved atoms by up to 0.03 Å. On the saddle as r²SCAN had relaxed it, HSE06 found forces of 0.21 eV/Å (rms), and took 1 step, which moved atoms by up to 0.04 Å.", "Of 17 candidate hops, the potential has a finished band for 13. With no correction for the cell's size, it has the limiting hop's top at 1.48 eV. The lowest hops that this calculation left to the potential are one from Zn1 to Zn2, of 4.13 Å, with its top at 2.26 eV; one from Zn1 to Zn2, of 4.12 Å along ⟨111⟩, at 2.34 eV; one from Zn2 to Zn2, of 4.44 Å along ⟨1 1 −2⟩, at 2.42 eV. Those with no finished band include one from Zn1 to Zn2, of 5.74 Å, whose roughly relaxed middle lies at 4.10 eV.", "HSE06's barrier was sought only for the easiest path. In the semilocal functional, the easiest path takes 1.53 eV, and joining hops into one network in all three directions takes 2.22 eV, by a calculation that rests partly on structures which only the potential relaxed.", "In the supercell the potential has 1.48 eV for the saddle that limits its own easiest path, and on the same structures, with no atom moved, a second potential, PET-OMat, has 1.44 eV.", "The remaining notes are on the crystal's structure and ground state.", "At its size, the gap in r²SCAN is typically 20 to 40% too narrow, by our tests, and can be under half the real one."]}, "run_times": {"this_property": ["HSE06 single point, 9 runs: from 21 s (24 atoms, 18 k-points) to 84 s (47 atoms, 9 k-points, charged cell) on 16 vCPUs (AMD EPYC), summing to 10 min.", "r²SCAN single point (24 atoms, 18 k-points): 21 s on 4 vCPUs (Intel Xeon).", "r²SCAN single point, 8 runs (47 atoms, 9 k-points, charged cell): 10 to 15 s each on 16 vCPUs (AMD EPYC), summing to 1.7 min.", "The learned potential PET-MAD, relaxations and nudged elastic bands for a vacancy's hops, then single points of the smaller cell in PET-OMat (47 atoms, at least 13 paths, minima and saddles relaxed again with 287 atoms): 3.4 min on 16 vCPUs (AMD EPYC).", "The learned potential PET-MAD, finite-difference Hessian to precondition DFT's steps, 3 runs (47 atoms): 27 to 49 s each on 4 vCPUs (AMD EPYC), summing to 2.0 min.", "Together these used 4.2 vCPU-hours."]}}